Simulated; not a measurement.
{"formula": "SrMn2Sb2", "space_group": "P-3m1", "property": "electronic permittivity and Born charges", "method": {"name": "HSE06 perturbation theory, with the ions held, on the structure from r²SCAN+rVV10, in its magnetic order", "program": "dft", "known_error": "In our tests of HSE06 on 15 magnetic insulators, beside four in which it gave no value or didn't finish, the electronic permittivity was typically 6% from the measured one, and no crystal's mean error was much over 10%, except in two compounds of Eu, whose values were 20 and 51% too high."}, "notes": ["The indices and the reflectance, at normal incidence, hold well below the gap and above the vibrations, and the polarisability is by Clausius and Mossotti's relation. A single permittivity is a mean over directions, and the single index and the reflectance follow from the mean electronic permittivity. The principal indices are listed lowest first, and the birefringence is their spread.", "Tensors have x along a and y in the plane of a and b, and a Born tensor is that of the atom at its site's listed position, with a row for each direction of the field.", "The structure's stability wasn't tested in HSE06.", "The values leave out spin–orbit coupling.", "The remaining notes are on the crystal's structure and ground state.", "Without a U, the gap in r²SCAN+rVV10 of a compound with moments on an open d shell can be several times too narrow.", "With spin–orbit coupling a gap in r²SCAN+rVV10 is usually too narrow, so it needn't be nearer the real one than the gap without.", "r²SCAN+rVV10 can choose the wrong magnetic order, or give one to a crystal that really has none."], "caution": "Some of these results are doubtful; see the notes after them.", "structure": {"cell": {"a": 4.563, "c": 7.708}, "sites": [["Sr", "1a", 0, 0, 0], ["Mn", "2d", "1/3", "2/3", 0.3828], ["Sb", "2d", "1/3", "2/3", 0.7342]], "relaxed_in": "r²SCAN+rVV10", "starting_structure": "a calculated one from the Materials Project"}, "values": {"electronic_permittivity": 9.36, "refractive_index": 3.06, "principal_refractive_indices": [3.057, 3.06, 3.06], "birefringence": 0.003, "reflectance_below_the_gap": 0.257, "electronic_polarisability_Å3_per_formula_unit": 24.4, "electronic_permittivity_tensor": [[9.36, 0, 0], [0, 9.36, 0], [0, 0, 9.34]], "born_charges_e": [{"site": "Sr", "mean": 2.57, "tensor": [[2.17, 0, 0], [0, 2.17, 0], [0, 0, 3.36]]}, {"site": "Mn", "mean": 1.33, "tensor": [[1.47, 0, 0], [0, 1.47, 0], [0, 0, 1.05]]}, {"site": "Sb", "mean": -2.62, "tensor": [[-2.56, 0, 0], [0, -2.56, 0], [0, 0, -2.73]]}]}, "ground_state": {"method": "r²SCAN+rVV10", "program": "dft", "energy_above_hull_meV_per_atom": 0, "magnetic_order": "antiferromagnetic"}, "notes_on_the_results": {"notes": ["Where the gap without exact exchange is narrow or closed, as it is here, HSE06's electronic permittivity can be far off."]}, "run_times": {"this_property": ["HSE06 single point (5 atoms, 75 k-points, spin-polarised): 17 s on 16 vCPUs (AMD EPYC).", "HSE06 DFPT permittivity and Born charges with their ground state (5 atoms, 75 k-points, 600-point k-mesh for the field's response in a reduced basis, 1,568-point k-mesh for the sum of the electric susceptibility, 18-point k-mesh for the exact exchange in that response, spin-polarised): 15 min on 32 vCPUs (Intel Xeon).", "Together these used 7.8 vCPU-hours."]}}